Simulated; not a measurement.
{"formula": "Mg2MnO4", "space_group": "Cmmm", "property": "infrared spectrum", "method": {"name": "r²SCAN+U (U = 1.7 eV on Mn), from the harmonic vibrations at Γ and the Born charges, with those charges from Berry phases, and with the electronic permittivity in HSE06", "program": "dft", "known_error": "In our tests of r²SCAN on 200 measured infrared and Raman lines of 41 crystals, half of the frequencies were within 1.6% and nine in ten within 7%, soft ones worst, but no intensity was compared with a measurement; none of those tests was on a magnet."}, "notes": ["In our tests HSE06's electronic permittivity was 5% below the measured one in MnO, and 7 to 25% below PBEsol+U's in four oxides.", "By symmetry, the optical modes are 2Ag + 2B1g + B2g + B3g, seen in Raman spectra alone; 3B1u + 4B2u + 4B3u, seen in infrared spectra alone; and Au, seen in neither.", "Only a few kinds of bond are examined in naming a mode's motion, so it may also stretch others.", "The lines are at their harmonic, transverse frequencies. Stability away from Γ wasn't calculated. Intensities are areas, averaged over directions and for a mole of the formula as it's written. A relative one has the largest as 100, and is null where symmetry forbids the line. Brackets give the direction of the field that is absorbed. Only the main shares of the kinetic energy are given.", "The remaining notes are on the crystal's structure and ground state.", "In our tests on oxides, the gap in r²SCAN with a U missed measured ones by 0.5 eV on average, and was about as often too wide as too narrow.", "r²SCAN+U can choose the wrong magnetic order, or give one to a crystal that really has none."], "structure": {"cell": {"a": 5.943, "b": 8.339, "c": 2.906}, "sites": [["Mg", "4e", 0.25, 0.25, 0], ["Mn", "2c", 0.5, 0, 0.5], ["O", "4g", 0.289, 0, 0], ["O", "4j", 0, 0.2723, 0.5]], "relaxed_in": "r²SCAN+U (U = 1.7 eV on Mn)", "starting_structure": "a calculated one from the Alexandria database"}, "values": {"infrared_active_lines": 11, "strongest_line_cm-1": 412, "its_intensity_km_per_mol": 2320, "total_intensity_km_per_mol": 4771, "highest_polar_longitudinal_frequency_cm-1": 737, "lines": [{"frequency_cm-1": 181, "symmetry": "B3u (∥ a)", "relative_intensity": 0, "raman_active": false, "kinetic_energy": "Mg 69%, Mn 22%"}, {"frequency_cm-1": 267, "symmetry": "B1u (∥ c)", "relative_intensity": 0, "raman_active": false, "kinetic_energy": "Mg 49%, Mn 38%"}, {"frequency_cm-1": 275, "symmetry": "Au", "relative_intensity": null, "raman_active": false, "kinetic_energy": "Mg 100%"}, {"frequency_cm-1": 317, "symmetry": "B2u (∥ b)", "relative_intensity": 0, "raman_active": false, "kinetic_energy": "Mg 74%, Mn 26%"}, {"frequency_cm-1": 364, "symmetry": "B3u (∥ a)", "relative_intensity": 9, "raman_active": false, "kinetic_energy": "Mg 71%, O 25%"}, {"frequency_cm-1": 372, "symmetry": "B1g", "relative_intensity": null, "raman_active": true, "kinetic_energy": "O 100%"}, {"frequency_cm-1": 406, "symmetry": "B3g", "relative_intensity": null, "raman_active": true, "kinetic_energy": "O 100%"}, {"frequency_cm-1": 412, "symmetry": "B1u (∥ c)", "relative_intensity": 100, "raman_active": false, "kinetic_energy": "O 67%, Mn 29%", "motion": "stretches Mn–O"}, {"frequency_cm-1": 441, "symmetry": "B2u (∥ b)", "relative_intensity": 41, "raman_active": false, "kinetic_energy": "Mg 73%, O 27%"}, {"frequency_cm-1": 465, "symmetry": "B3u (∥ a)", "relative_intensity": 20, "raman_active": false, "kinetic_energy": "O 75%, Mg 24%"}, {"frequency_cm-1": 474, "symmetry": "B2g", "relative_intensity": null, "raman_active": true, "kinetic_energy": "O 100%", "motion": "stretches Mn–O"}, {"frequency_cm-1": 477, "symmetry": "B1u (∥ c)", "relative_intensity": 7, "raman_active": false, "kinetic_energy": "O 82%, Mg 18%"}, {"frequency_cm-1": 515, "symmetry": "Ag", "relative_intensity": null, "raman_active": true, "kinetic_energy": "O 100%", "motion": "stretches Mn–O"}, {"frequency_cm-1": 551, "symmetry": "B2u (∥ b)", "relative_intensity": 2, "raman_active": false, "kinetic_energy": "O 89%"}, {"frequency_cm-1": 582, "symmetry": "B1g", "relative_intensity": null, "raman_active": true, "kinetic_energy": "O 100%"}, {"frequency_cm-1": 604, "symmetry": "B3u (∥ a)", "relative_intensity": 9, "raman_active": false, "kinetic_energy": "O 54%, Mn 40%", "motion": "stretches Mn–O"}, {"frequency_cm-1": 617, "symmetry": "B2u (∥ b)", "relative_intensity": 16, "raman_active": false, "kinetic_energy": "O 46%, Mn 33%, Mg 21%", "motion": "stretches Mn–O"}, {"frequency_cm-1": 624, "symmetry": "Ag", "relative_intensity": null, "raman_active": true, "kinetic_energy": "O 100%", "motion": "stretches Mn–O"}]}, "ground_state": {"method": "r²SCAN+U", "program": "dft", "energy_above_hull_meV_per_atom": 9, "magnetic_order": "antiferromagnetic"}, "notes_on_the_results": {"notes": ["The Born charges, as means over directions and each element's atoms, are 1.96 for Mg, 3.48 for Mn and −1.85 for O. A line's dipole needn't follow from the mean Born charges, since their principal values run from 0.98 to 2.98 for Mg, from 1.54 to 5.84 for Mn and from −3.23 to −1.17 for O.", "The remaining notes are on the crystal's structure and ground state.", "The crystal lies 9 meV per atom above another structure of this formula, one built by analogy with a form of Mg₂TiO₄, in space group P4_122."]}, "run_times": {"this_property": ["r²SCAN+U finite-difference Γ-point phonons with their ground state (14 atoms, 60 k-points, spin-polarised): 40 s on 16 vCPUs (AMD EPYC).", "r²SCAN+U single point with Berry-phase polarisation, 8 runs (14 atoms, 96 k-points, spin-polarised): 16 to 34 s each on 4 vCPUs (AMD EPYC), summing to 3.7 min.", "r²SCAN+U single point with Berry-phase polarisation, 3 runs (14 atoms, 96 k-points, spin-polarised): 9 to 14 s each on 16 vCPUs (AMD EPYC), summing to 35 s.", "HSE06 single point (14 atoms, 16 k-points, spin-polarised): 12 s on 16 vCPUs (AMD EPYC).", "HSE06 DFPT permittivity and Born charges with their ground state (14 atoms, 16 k-points, further k-points of its own for the field's response, spin-polarised): 92 s on 16 vCPUs (AMD EPYC).", "Together these used 63 vCPU-minutes."]}}